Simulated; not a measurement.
{"formula": "CoSe2", "space_group": "Pbca", "property": "the elastic constants, and the bulk, shear and Young's moduli, in a hybrid", "method": {"name": "small strains in a hybrid, starting from the crystal as relaxed in B3LYP", "program": "dft", "run_in": "B3LYP", "as_run": ["The DFT code strained the relaxed crystal in B3LYP. Its stresses aren't corrected for its coarse k-mesh, since r²SCAN may not hold this insulator's state."], "by_quantity": ["bulk modulus: B3LYP, Hill's mean"], "in_general": "The crystal is strained slightly along each independent direction, in the hybrid that relaxed it and its own magnetic order. Each cell's atoms are relaxed on a coarse k-mesh, and r²SCAN's change of stress on a fine one corrects for that, except in a magnetic or correlated insulator, or where a strain nearly closes r²SCAN's gap. The moduli are Hill's means at 0 K. The DFT code relaxes the crystal and each strained cell's atoms, and gives the stresses. Our own scripts combine them and fit the constants."}, "caution": "Some of these results are doubtful; see the notes after them.", "structure": {"cell": {"a": 5.839, "b": 5.884, "c": 6.847}, "sites": [["Co", "4a", 0, 0, 0], ["Se", "8c", 0.119, 0.1219, 0.403]], "relaxed_in": "B3LYP", "starting_structure": "a measured one from the Crystallography Open Database"}, "values": {"bulk_modulus_in_GPa": 46, "shear_modulus_in_GPa": 43, "Young's_modulus_in_GPa": 98}, "notes_on_the_results": {"notes": ["The DFT code strained the relaxed crystal in B3LYP. Its stresses aren't corrected for its coarse k-mesh, since r²SCAN may not hold this insulator's state.", "Elastic constants in GPa (atoms relaxed under strains of about 1%, x along a and y in the plane of a and b): C₁₁ = 179, C₁₂ = 26.0, C₁₃ = 26.2, C₂₂ = 198, C₂₃ = 14.7, C₃₃ = 32.6, C₄₄ = 33.0, C₅₅ = 38.4, C₆₆ = 69.4.", "A polycrystal, by Hill's mean: bulk modulus 45.6 GPa, shear modulus 42.9 GPa, Young's modulus 98.0 GPa, Poisson's ratio 0.14. The crystal is so anisotropic that the mean is only a rough guide, since Reuss's and Voigt's bounds put the bulk modulus between 30.9 and 60.3 GPa and the shear modulus between 34.8 and 50.9 GPa."]}, "run_times": {"this_calculation": ["B3LYP relaxation in a fixed cell for the elastic constants, 7 runs (12 atoms, 54 k-points, spin-polarised): from 2.2 min to 8.6 min (both of those: 4 steps) on 16 vCPUs, summing to 36 min."]}}